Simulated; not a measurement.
{"formula": "V3GaAl", "space_group": "C2/m", "property": "magnetic moments under pressure", "method": {"name": "r²SCAN, from cells of slightly less and more volume with the shape and atoms relaxed, at 0 K", "program": "dft", "known_error": "In our tests of r²SCAN on three strongly magnetic metals, the net moment's fall with pressure was within 12% of the measured one in two of them, but three times too small in YFe₂, and in 29 crystals whose d ln m/d ln V was 1 or more, another meta-GGA found no magnetic order in half, and typically differed by a factor of two in the rest."}, "notes": ["r²SCAN can give V, Cr or Mn moments that are too large, or that the real metal lacks, and may then make it far too soft. In one test, on ten metals in which a third or more of the atoms were of those elements and had at least 1 μB, three bulk moduli were 24 to 43% below the measured ones, and the rest within 18%.", "The remaining notes are on the crystal's structure and ground state.", "r²SCAN can give a metal moments that are too large, or that the real one lacks, and can choose the wrong order.", "r²SCAN's large moments on V made several metals' volumes over 5% too large in our tests."], "structure": {"cell": {"a": 12.328, "b": 4.46, "c": 5.312, "beta": 100.33}, "sites": [["V", "4i", 0.0051, 0, 0.2555], ["V", "4i", 0.2051, 0, 0.5734], ["V", "4i", 0.4049, 0, 0.8624], ["Ga", "4i", 0.4026, 0, 0.3691], ["Al", "4i", 0.2009, 0, 0.0766]], "relaxed_in": "r²SCAN", "starting_structure": "a calculated one from the Alexandria database"}, "values": {"log_moment_slope_with_log_volume": 2.76, "hydrostatic_bulk_modulus_GPa": 118}, "ground_state": {"method": "r²SCAN", "program": "dft", "energy_above_hull_meV_per_atom": 53, "magnetic_order": "antiferromagnetic"}, "notes_on_the_results": {"notes": ["With 2% less and more volume (steps of 0.02 in ln V), and the shape and atoms relaxed, in the same magnetic order, the pressure changes by +2.47 and −2.27 GPa, which is a bulk modulus of 118 GPa. Each 1% of volume changes a by 0.30%, b by 0.37% and c by 0.31%, and the angles too.", "The integral of the spin density's size, which is 1.07 μB per atom, changes by −5.69% when squeezed and by +5.33% when stretched, so d ln m/d ln V is 2.76."]}, "run_times": {"this_property": ["r²SCAN relaxation in a fixed cell, 9 runs (20 atoms, 300 k-points, spin-polarised): from 50 s (1 step) to 3.2 min (5 steps) on 16 vCPUs (Intel Xeon), summing to 17 min."]}}